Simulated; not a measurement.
{"formula": "CrMn2Rh", "space_group": "P4/mmm", "property": "magnetic ordering temperature, exchange couplings and magnons", "method": {"name": "r²SCAN linear response, with a classical Monte Carlo", "program": "The DFT code and UppASD 6.0.2"}, "notes": ["The spins are turned slightly, with all the electrons free to relax, and the energy is mapped on E = −Σ J e·e over pairs of unit vectors, so a positive J favours parallel spins.", "In a ferrimagnet the Curie–Weiss temperature describes only the susceptibility far above the transition, and says little about the transition itself.", "The Curie–Weiss temperature is much rougher than an ordering temperature, and can have the wrong sign where couplings compete.", "A coupling's neighbours are the number of such pairs that an atom of its first site has, on average.", "The remaining notes are on the crystal's structure and ground state.", "r²SCAN puts the magnetic metals Cr, Fe and Co too low in energy beside many of their compounds, so one that has been made can seem unstable, most of all where that element is among its competing phases.", "r²SCAN can give a metal moments that are too large, or that the real one lacks, and can choose the wrong order.", "r²SCAN's large moments on Mn made several metals' volumes over 5% too large in our tests."], "caution": "Some of these results are doubtful; see the notes after them.", "structure": {"cell": {"a": 3.07, "c": 5.904}, "sites": [["Cr", "1a", 0, 0, 0], ["Mn", "2h", 0.5, 0.5, 0.2486], ["Rh", "1b", 0, 0, 0.5]], "relaxed_in": "r²SCAN", "starting_structure": "a calculated one from the Alexandria database"}, "values": {"curie_temperature_K": 2010, "mean_field_temperature_K": 2860, "curie_weiss_temperature_K": -2420, "model_keeps_the_order": true, "magnon_bandwidth_meV": 727, "spin_wave_stiffness_meV_Å2": 870, "exchange_stiffness_pJ_per_m": 31, "mean_spins_with_what_they_induce_μB": {"Cr": 3.22, "Mn": 4.12}, "chief_couplings": [{"pair": "Cr–Mn", "distance_Å": 2.62, "neighbours": 8, "spins": "opposed", "J_meV": -116.4}, {"pair": "Cr–Mn", "distance_Å": 4.94, "neighbours": 8, "spins": "opposed", "J_meV": -7.8}, {"pair": "Cr–Mn", "distance_Å": 5.07, "neighbours": 16, "spins": "opposed", "J_meV": -3.2}, {"pair": "Mn–Mn", "distance_Å": 2.94, "neighbours": 1, "spins": "parallel", "J_meV": -10.3}, {"pair": "Mn–Mn", "distance_Å": 2.97, "neighbours": 1, "spins": "parallel", "J_meV": 4.9}, {"pair": "Mn–Mn", "distance_Å": 3.07, "neighbours": 4, "spins": "parallel", "J_meV": -7.7}, {"pair": "Mn–Mn", "distance_Å": 4.25, "neighbours": 4, "spins": "parallel", "J_meV": -6.2}, {"pair": "Mn–Mn", "distance_Å": 4.27, "neighbours": 4, "spins": "parallel", "J_meV": 5.6}, {"pair": "Cr–Cr", "distance_Å": 3.07, "neighbours": 4, "spins": "parallel", "J_meV": 9.5}, {"pair": "Cr–Cr", "distance_Å": 5.9, "neighbours": 2, "spins": "parallel", "J_meV": 15.4}]}, "ground_state": {"method": "r²SCAN", "program": "dft", "energy_above_hull_meV_per_atom": 47, "magnetic_order": "ferrimagnetic"}, "notes_on_the_results": {"notes": ["Its ordering temperature is far above any that has been measured, so it is probably much too high.", "In this calculation it is a metal. The moment on Rh (0.66 μB) counts as induced, and not as a spin. Induced moments are by Hirshfeld's partitioning.", "All of one atom's couplings add up to: Cr +1100, Mn +466 meV. In such a sum each counts as positive where it favours this order. The model fades them out between 12 and 24 Å, and each sum is of the faded ones, though the chief couplings are given whole. In the model, parallel spins lie 680 meV per spin above this order, with the structure held.", "In the model this order is stable against every small turn, so no spiral, canting or other order lies lower.", "The magnons are from linear spin-wave theory without anisotropy. The higher magnons would be broadened by the electrons' spin flips.", "The response is on a k-mesh of 1,728 points, with a smearing of 0.1 eV.", "A metal's distant couplings converge slowly. In our test on 142 metals of up to 16 atoms, by the force theorem, a k-mesh 1.5 times as fine, with the couplings faded out by 36 Å, changed the mean-field temperature by a median 1%. It changed those stiffnesses and magnon speeds that we would give as values by a median 3%, and one in ten by over 14%, and it reversed the order's stability against small turns in 9 of the metals.", "The remaining notes are on the crystal's structure and ground state.", "The crystal lies 47 meV per atom above another structure of this formula, one built by analogy with a form of CrMn₂Co, in space group Fm-3m."]}, "run_times": {"this_property": ["r²SCAN single point (4 atoms, 294 k-points, spin-polarised, light settings): 5 s on 4 vCPUs (Intel Xeon).", "r²SCAN single point with exchange couplings (4 atoms, 1,728 k-points, spin-polarised): 14 min on 4 vCPUs (Intel Xeon).", "UppASD, classical Heisenberg Monte Carlo temperature scan with the model's ground state and spin waves (3 spins and 4,664 couplings per cell, supercells of some thousands of spins): 8.0 min on 4 vCPUs (AMD EPYC).", "Together these used 87 vCPU-minutes."]}}